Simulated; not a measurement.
{"formula": "Sr2CaIrO6", "space_group": "P2_1/c", "property": "magnetic ground state among collinear orders", "method": {"name": "r²SCAN", "program": "dft", "known_error": "On insulators without a U in our tests, it told rightly whether a magnet has a net moment or is an antiferromagnet in 124 of 135, missed measured ordered moments by 0.4 μB on average, and gave an order to 9 of 22 that really have none."}, "notes": ["The moments are spins alone, and a site's is that within a sphere whose radius is about 0.4 of its atom's shortest bond. That holds only a third to three quarters of a 4d or 5d ion's spin.", "A label such as O1 counts that element's sites, in the structure's order.", "The values with spin–orbit coupling rest on a further run, with no atom moved and the spins started along c. All the others leave it out.", "The magnetic orders were compared without spin–orbit coupling, which is strong on Ir, and can change which is lowest."], "caution": "Some of these results are doubtful; see the notes after them.", "values": {"magnetic_order": "antiferromagnetic", "kind_of_order_is_decided_in_this_method": true, "net_moment_μB_per_formula_unit": 0.0, "site_moments_μB": {"Ir": [1.17, -1.17], "O1": [0.16, -0.16], "O2": [0.17, -0.17], "O3": [0.16, -0.16]}, "with_spin_orbit": {"sizes_of_spin_moments_μB": {"Ir": 1.1, "O": 0.15}}, "without_it_on_the_same_k_points": {"sizes_of_spin_moments_μB": {"Ir": 1.17, "O": 0.16}}, "list_of_orders": [{"order": "the ground state's order (spins opposed in none of the Ir–Ir pairs at 5.75 Å, all at 5.78 Å and none at 5.86 Å)", "energy_meV_per_magnetic_atom": -42}, {"order": "spins opposed in all of the Ir–Ir pairs at 5.75 Å, half at 5.78 Å and all at 5.86 Å", "energy_meV_per_magnetic_atom": -42}, {"order": "spins opposed in none of the Ir–Ir pairs at 5.75 Å, half at 5.78 Å and all at 5.86 Å", "energy_meV_per_magnetic_atom": -36}, {"order": "spins opposed in all of the Ir–Ir pairs at 5.75 Å, all at 5.78 Å and none at 5.86 Å", "energy_meV_per_magnetic_atom": -34}, {"order": "parallel spins", "energy_meV_per_magnetic_atom": 0}]}, "structure": {"cell": {"a": 5.751, "b": 5.856, "c": 9.969, "beta": 124.9}, "sites": [["Sr", "4e", 0.2596, 0.0437, 0.7497], ["Ca", "2a", 0, 0, 0], ["Ir", "2d", 0.5, 0, 0.5], ["O", "4e", 0.1931, 0.0232, 0.2716], ["O", "4e", 0.2702, 0.69, 0.0391], ["O", "4e", 0.3585, 0.2313, 0.0445]], "relaxed_in": "r²SCAN", "starting_structure": "a calculated one from the Materials Project"}, "measured": ["The measured magnetic order is antiferromagnetic, with antiferromagnetic layers stacked antiferromagnetically, by neutron diffraction, at low temperature (quoted by Thompson et al., Physical Review B, 2016).", "The measured ordered moment of its Ir atoms is 1.33 μB, by neutron diffraction (quoted by Thompson et al., Physical Review B, 2016).", "A real order can be non-collinear, or repeat over a longer distance than any of the few arrangements that are calculated.", "An ordered moment that is measured by neutrons includes the orbital part, and in an antiferromagnet is lowered by zero-point fluctuations of the spins, while a calculated one is the spin within a sphere."], "ground_state": {"method": "r²SCAN", "program": "dft", "energy_above_hull_meV_per_atom": 0}, "notes_on_the_results": {"notes": ["By their coarse meshes of k-points, the list's energies can be several meV off.", "Spins are parallel out to 5.75 Å, and opposed in all of the Ir–Ir pairs at 5.78 Å and in all at 5.80 Å. The spins form alternating (001) layers, 4.1 Å apart.", "This is the lowest state found from nine collinear starts. The list's distances and energies, per Ir, are from rougher runs with fewer k-points, on the structure relaxed from parallel spins. With the full k-points, and relaxed only where that promised a gain, this state lies 42 meV per Ir below parallel spins. The list leaves out further states, from −31 up.", "Without a U, the gap in r²SCAN of a compound with moments on an open d shell can be several times too narrow."]}}